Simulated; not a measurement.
{"film": "amorphous In–Zn oxide (In:Zn = 2:1)", "defect": "one N in place of an O", "method": "Plane-wave PAW DFT in our DFT code, at the one k-point (¼, ¼, ¼) and at the film's own fixed lattice. r²SCAN found the structures, with the middle of a smooth cutoff at 330 eV in the searches and then at 540 eV. HSE06, DD-PBE0 and HISS are single points at those structures, at 510 eV. DD-PBE0 has 1/ε∞ = 0.246 of exact exchange, by the film's calculated ε∞, and HISS is a double range-separated hybrid. An even number of electrons was relaxed without spin, and then tested for a lower magnetic state in r²SCAN, but not in the hybrids. \"HSE06, relaxed\" is no single point, but has each structure converged again in HSE06. At each charge DFT relaxed starting structures about the site. Where a first round of those gave a form of the wanted sort, with an even number of electrons, a learned potential proposed more. The lowest form of that sort was taken, which needn't be the lowest in the cell. Where hops were searched, it then settled, step by step, into any lower minimum that it reaches with its charge kept, either over less than 0.2 eV or, if that minimum is no hop away, by a way no higher than its lowest hop. The film wasn't annealed about it. At −1 it's the ion N³⁻ at the chosen O's site, or within 2.5 Å of it. At 0 that N has one hole, and at +1 it's bonded to a neighbouring O, wherever the two then lie. A lone N with two holes, or one that is bonded to several O, wasn't searched. A single hole counts as trapped if two atoms have at least 0.45 of its spin in r²SCAN, by Hirshfeld's moments. r²SCAN tends to spread a hole, and to distort the film too little about it. It may find none where a hybrid would, and the hybrids' single points may bind one too weakly. That, or a missed form, would make the correlation energy U too low. A formation energy has the Fermi level at the same method's conduction edge, counts N from ½N₂ and O from ½O₂ at rest, and has Kumagai and Oba's correction for a charge's images. A level (q/q′) is the Fermi level at which those charges' lowest forms tie. Unless they say otherwise, levels are counted from the same method's conduction edge in the perfect cell, with its atoms at rest, so a positive one is in the band. The valence edge is that cell's highest filled level, and a level under it means that the holes would rather be in the band. Two charges' forms may lie at different places, and what is calculated from both then includes the energy of that move. A site that has no such form, as one that traps nothing, has no value. Two sites that lead to one form count once. Each quantity is over the sites that have it in all the methods shown, if there are at least four, and a method that lacks over a fifth of its sites isn't shown. Any groups are by the metals about the defect's anion, or for a level or a filling about the O that was taken out.", "film's_making": "The film is modelled by 8 cubic, periodic and stoichiometric cells of 168 atoms, with no surface and no hydrogen of their own. A learned potential cooled each from a melt, at 30 K/ps from 1,900 to 700 K, at no pressure. Most compositions were cooled more slowly, but those like this one then tend to crystallise. r²SCAN relaxed the cells to zero pressure, though a cube keeps a shear stress of about 1 GPa, and aged them: it put a vacancy (neutral, and +2) or a proton at each O, or a hydride beside each metal atom, relaxed, undid that and relaxed again, and kept any form that was over 0.04 eV lower with no O–O or metal–metal bond. A wider search can still find lower ones. A sputtered or ALD film isn't made so, and its structure may differ.", "known_errors": {"levels": "At 30 sites of ten such defects in three compositions, r²SCAN's search was repeated with up to twice the starts and other random shakes. Of their 55 forms, 51 kept their energy within 0.05 eV. The other four differed by 0.3 to 0.5 eV (20 to 35% of r²SCAN's mean gap), two each way, so a search can miss a lower form. In cells four times as large, relaxed again in r²SCAN at the lower cutoff and with no new search, 55 formation energies moved by 0.13 eV, and 39 levels by 0.12 (root mean squares; both about 9% of that gap). Those of charged added O, of two holes and of two trapped electrons moved by up to 0.5. At the same structures, 16 r²SCAN levels differed in VASP by 0.04 eV, and 47 formation energies by 0.08 (root mean squares; 3 and 6% of that gap). From each method's conduction edge, 27 two-electron levels of added O, and of N, F or Cl in an O's place, lay on average 0.60 eV higher in r²SCAN than in the RPA with G₀W₀'s edge, and 0.42 higher in HSE06 (20 and 14% of G₀W₀'s gap). DD-PBE0's and HISS's differed from the RPA's by 2 and 4% of it (root mean squares)."}, "lab_check": {"levels": "No energy or level of this defect in an amorphous film was compared with a measurement, so those and their trends with composition are unchecked. In crystals, the enthalpies of making Zn₃N₂, GaN and InN from their metals' oxides and N₂, with O₂ given off, were compared with measured ones, at 298 K and with r²SCAN's harmonic modes. HSE06's were 8% too low (0.39 eV for each N; a root mean square), which misses our bar of 0.2 eV, DD-PBE0's 8%, r²SCAN's 6% and HISS's 3%. HSE06's changes between metals were off by 22% of the measured changes, within our bar of 50%. In crystalline ZnO, the (0/−1) level's depth under the conduction edge was compared with a measured optical threshold. HSE06's was 45% too shallow (0.95 eV), which misses our bar of 0.3 eV, r²SCAN's 72%, DD-PBE0's 30% and HISS's 27%, though a threshold can overstate a level's depth. There HSE06 puts most of the neutral form's hole on N, as is observed. The level's change between oxides is unchecked. HSE06's gap of amorphous InGaZnO₄ is 21% under measured ones, and DD-PBE0's and HISS's are 8 to 9% over."}, "density_g/cm³": 6.48, "sites": "16 in 8 cells, each an O that was chosen at random, apart from its cell's others", "of_which_are_in_a_lower_form_of_their_cell,_to_which_the_defect_led,_and_needn't_be_typical": 1, "mean_gap_eV": {"r²SCAN": 0.85, "HSE06": 1.9, "DD-PBE0": 2.54, "HISS": 2.78, "HSE06, relaxed": 1.98}, "the level (+1/−1) from the conduction edge, in eV": {"sites": 16, "mean": {"r²SCAN": -0.08, "HSE06": -0.24, "DD-PBE0": -0.52, "HISS": -0.64, "HSE06, relaxed": -0.27}, "standard_deviation": {"r²SCAN": 0.24, "HSE06": 0.26, "DD-PBE0": 0.26, "HISS": 0.3, "HSE06, relaxed": 0.26}, "least": {"r²SCAN": -0.51, "HSE06": -0.61, "DD-PBE0": -0.9, "HISS": -1.17, "HSE06, relaxed": -0.66}, "most": {"r²SCAN": 0.41, "HSE06": 0.29, "DD-PBE0": 0.0, "HISS": -0.07, "HSE06, relaxed": 0.26}, "HSE06's_mean_by_the_metals": {"In2Zn2": "-0.49 at 3 sites", "In3": "-0.33 at 3 sites", "In3Zn": "-0.17 at 4 sites", "In4": "-0.02 at 4 sites"}}, "the level (+1/0) from the conduction edge, in eV": {"sites": 15, "mean": {"r²SCAN": -0.08, "HSE06": -0.08, "DD-PBE0": -0.37, "HISS": -0.59, "HSE06, relaxed": -0.11}, "standard_deviation": {"r²SCAN": 0.44, "HSE06": 0.47, "DD-PBE0": 0.47, "HISS": 0.53, "HSE06, relaxed": 0.47}, "least": {"r²SCAN": -0.72, "HSE06": -0.68, "DD-PBE0": -0.97, "HISS": -1.57, "HSE06, relaxed": -0.71}, "most": {"r²SCAN": 0.95, "HSE06": 1.07, "DD-PBE0": 0.77, "HISS": 0.67, "HSE06, relaxed": 1.05}, "HSE06's_mean_by_the_metals": {"In3": "-0.38 at 3 sites", "In3Zn": "0.10 at 4 sites", "In4": "0.24 at 4 sites"}}, "the level (0/−1) from the conduction edge, in eV": {"sites": 15, "mean": {"r²SCAN": -0.07, "HSE06": -0.36, "DD-PBE0": -0.65, "HISS": -0.65, "HSE06, relaxed": -0.4}, "standard_deviation": {"r²SCAN": 0.27, "HSE06": 0.29, "DD-PBE0": 0.29, "HISS": 0.33, "HSE06, relaxed": 0.28}, "least": {"r²SCAN": -0.66, "HSE06": -0.96, "DD-PBE0": -1.23, "HISS": -1.22, "HSE06, relaxed": -0.98}, "most": {"r²SCAN": 0.38, "HSE06": 0.13, "DD-PBE0": -0.15, "HISS": -0.1, "HSE06, relaxed": 0.09}, "HSE06's_mean_by_the_metals": {"In3": "-0.29 at 3 sites", "In3Zn": "-0.44 at 4 sites", "In4": "-0.29 at 4 sites"}}, "the level (+1/−1) over the valence edge, in eV": {"sites": 16, "mean": {"r²SCAN": 0.77, "HSE06": 1.66, "DD-PBE0": 2.02, "HISS": 2.14, "HSE06, relaxed": 1.7}, "standard_deviation": {"r²SCAN": 0.22, "HSE06": 0.24, "DD-PBE0": 0.24, "HISS": 0.29, "HSE06, relaxed": 0.25}, "least": {"r²SCAN": 0.43, "HSE06": 1.32, "DD-PBE0": 1.68, "HISS": 1.6, "HSE06, relaxed": 1.39}, "most": {"r²SCAN": 1.23, "HSE06": 2.17, "DD-PBE0": 2.54, "HISS": 2.7, "HSE06, relaxed": 2.25}, "HSE06's_mean_by_the_metals": {"In2Zn2": "1.44 at 3 sites", "In3": "1.57 at 3 sites", "In3Zn": "1.71 at 4 sites", "In4": "1.86 at 4 sites"}}, "the level (+1/0) over the valence edge, in eV": {"sites": 15, "mean": {"r²SCAN": 0.77, "HSE06": 1.82, "DD-PBE0": 2.17, "HISS": 2.19, "HSE06, relaxed": 1.87}, "standard_deviation": {"r²SCAN": 0.43, "HSE06": 0.45, "DD-PBE0": 0.45, "HISS": 0.51, "HSE06, relaxed": 0.46}, "least": {"r²SCAN": 0.22, "HSE06": 1.21, "DD-PBE0": 1.57, "HISS": 1.21, "HSE06, relaxed": 1.28}, "most": {"r²SCAN": 1.84, "HSE06": 2.94, "DD-PBE0": 3.29, "HISS": 3.42, "HSE06, relaxed": 2.99}, "HSE06's_mean_by_the_metals": {"In3": "1.52 at 3 sites", "In3Zn": "1.98 at 4 sites", "In4": "2.13 at 4 sites"}}, "the level (0/−1) over the valence edge, in eV": {"sites": 15, "mean": {"r²SCAN": 0.78, "HSE06": 1.53, "DD-PBE0": 1.9, "HISS": 2.13, "HSE06, relaxed": 1.57}, "standard_deviation": {"r²SCAN": 0.25, "HSE06": 0.29, "DD-PBE0": 0.29, "HISS": 0.33, "HSE06, relaxed": 0.28}, "least": {"r²SCAN": 0.23, "HSE06": 0.92, "DD-PBE0": 1.29, "HISS": 1.53, "HSE06, relaxed": 0.96}, "most": {"r²SCAN": 1.29, "HSE06": 2.07, "DD-PBE0": 2.44, "HISS": 2.69, "HSE06, relaxed": 2.1}, "HSE06's_mean_by_the_metals": {"In3": "1.61 at 3 sites", "In3Zn": "1.44 at 4 sites", "In4": "1.60 at 4 sites"}}, "the correlation energy U, which is the second electron's level less the first's, in eV": {"sites": 15, "mean": {"r²SCAN": 0.01, "HSE06": -0.29, "DD-PBE0": -0.28, "HISS": -0.06, "HSE06, relaxed": -0.29}, "standard_deviation": {"r²SCAN": 0.54, "HSE06": 0.57, "DD-PBE0": 0.57, "HISS": 0.65, "HSE06, relaxed": 0.57}, "least": {"r²SCAN": -1.61, "HSE06": -2.03, "DD-PBE0": -2.01, "HISS": -1.88, "HSE06, relaxed": -2.03}, "most": {"r²SCAN": 0.46, "HSE06": 0.32, "DD-PBE0": 0.33, "HISS": 0.8, "HSE06, relaxed": 0.32}, "HSE06's_mean_by_the_metals": {"In3": "0.10 at 3 sites", "In3Zn": "-0.54 at 4 sites", "In4": "-0.52 at 4 sites"}}, "the energy of filling the same site's vacancy from ½N₂, from charge 0 to −1, with electrons at the conduction edge, in eV": {"sites": 11, "mean": {"HSE06": 1.32, "DD-PBE0": 1.03, "HISS": 0.7, "HSE06, relaxed": 1.29}, "standard_deviation": {"r²SCAN": 0.6, "HSE06": 0.6, "DD-PBE0": 0.6, "HISS": 0.64, "HSE06, relaxed": 0.61}, "least": {"r²SCAN": 0.05, "HSE06": 0.01, "DD-PBE0": -0.27, "HISS": -0.7, "HSE06, relaxed": -0.01}, "most": {"r²SCAN": 2.39, "HSE06": 2.31, "DD-PBE0": 1.99, "HISS": 1.56, "HSE06, relaxed": 2.31}, "HSE06's_mean_by_the_metals": {"In3Zn": "0.88 at 3 sites", "In4": "1.68 at 3 sites"}, "note": "Those that have it needn't be typical."}, "the energy of filling the same site's vacancy from ½N₂, from charge +2 to −1, with electrons at the conduction edge, in eV": {"sites": 13, "mean": {"r²SCAN": 2.49, "HSE06": 2.18, "DD-PBE0": 1.32, "HISS": 0.98, "HSE06, relaxed": 2.06}, "standard_deviation": {"r²SCAN": 0.92, "HSE06": 0.93, "DD-PBE0": 0.93, "HISS": 1.01, "HSE06, relaxed": 0.92}, "least": {"r²SCAN": 1.32, "HSE06": 1.03, "DD-PBE0": 0.16, "HISS": -0.2, "HSE06, relaxed": 0.96}, "most": {"r²SCAN": 4.29, "HSE06": 3.98, "DD-PBE0": 3.12, "HISS": 2.89, "HSE06, relaxed": 3.87}, "HSE06's_mean_by_the_metals": {"In3Zn": "2.25 at 4 sites", "In4": "2.50 at 4 sites"}}}